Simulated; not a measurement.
{"what": "The least recoil energy that knocks SnF off a surface, as in sputtering and in the ion step of plasma atomic layer etching", "surface": "fluorinated rutile SnO₂(110), with 4.7 terminal F and 4.7 bridging F per nm²", "kick": "It's given to the group SnF, led by its Sn, with ligands that it shared with its neighbours, along the outward normal. All its atoms get the same velocity, whereas a real collision usually hits one. Of a recoil of the Sn alone, only 86% would be the motion of the group as a whole, so its threshold could be quite different.", "series": "Other records change the material, its ending, the modifier, its coverage, the kicked atoms or the angle.", "method": "Born–Oppenheimer molecular dynamics in plane-wave PAW DFT, with r²SCAN in VASP, a cutoff of 400 eV and no dipole correction. It has Γ alone, Gaussian smearing of 0.08 eV, whose free energy it follows, and the PAW files F, O and Sn_d.", "search": "The kicked atoms are given one common velocity, and the rest start still, at 0 K. Velocity Verlet moves them on VASP's forces, with no thermostat and a time step that keeps each move under about 0.1 Å. As bonds stretch, the electrons are solved again from spin-polarised starts, and a lower state is taken. A trial near the threshold then goes back to about where that state became the lower. The energy that it still gains is added to the outward motion of the kicked atoms and their ligands. A trial ends once the leading atom has turned back, or has come clear, with whatever it carries, by 2.5 Å more than the covalent radii's sum and at least 4 Å, or by 0.8 Å less once it's over the whole slab and pulled by under 0.2 eV/Å. One that does neither in 1.6 ps or 700 steps, or that nears the slab's next image, counts as not leaving. One that is clear counts as leaving if it has energy to spare. That is its kinetic energy along the normal, less the binding that remains and the numerical drift of the total energy, of which a hot molecule, or one with atoms that weren't kicked, is charged only its rise's share. The binding comes from the slab and the fragment calculated apart, each neutral and as it stands. Kicks are tried until one that takes it off and one that doesn't lie within 6%. That assumes that a stronger kick never does less, which can fail where the atom runs into others or can take them with it.", "limits": "This is one site and one direction, and counts only the first flight. What leaves is taken to be neutral, and the electrons stay in their lowest state that was found. Their total spin is free to change, which a real flight may be too quick for, and would then cost more. There are no vibrations, which would spread the threshold, and no spin–orbit coupling, which would lower it for a heavy open-shell atom. It isn't the ion energy at which sputtering begins, since an ion passes on only part of its energy, and that has to be turned outwards.", "check_against_measurements": "Three thresholds in r²SCAN were checked against electron-beam damage. A threshold's largest part is the energy to free an atom, which was checked by 24 elements' cohesive energies, without zero-point or spin–orbit terms. In r²SCAN those are a mean of 0.36 eV (6%) off, and the differences between elements 0.51 eV (25%), of which 94% have the right sign. The three thresholds meet the marks that were set beforehand, and those differences miss theirs, of 20%. Neither check has a surface of this sort, so it's unchecked.", "slab": "Sn₄₈F₂₄O₈₄, over 129 Å². The slab was cut from the bulk crystal, with 4 trilayers, of which the lowest 2 are held. Some of the top layer's O were each exchanged for two F, at places that were sought with the learned potential PET-MAD and ranked in r²SCAN+rVV10. Its back has the same ending, which is held too. Binding on this face changes with the number of layers. On the bare slab, split water is bound about 0.1 eV (6%) more weakly than with five or six. Its lattice is r²SCAN+rVV10's, from our DFT code. Its free atoms were relaxed in r²SCAN in VASP, to a largest force of 0.03 eV/Å.", "threshold_in_r²SCAN": {"no_threshold": "The search was stopped unfinished, for want of computing time. A kick of 21.67 eV took the Sn off, as SnF₂. One of 19.3 eV didn't."}, "the_kicked_atoms": {"about": "In r²SCAN, before the kick. Bonds are judged by distance, up to 1.25 times the covalent radii's sum, but none is counted between a compound's cations, and only one for an H on a non-metal. Bader's charges scatter by about 0.1 e between like atoms.", "kicked_mass_Da": 137.7, "depth_of_the_Sn_under_the_highest_atom_Å": 2.12, "bonds_to_the_rest_Å": {"Sn–O": [2.02, 2.02, 2.04, 2.04], "Sn–F": [2.09], "F–Sn": [2.09]}, "bonds_within_the_group_Å": {"Sn–F": [2.09]}, "in_the_way": "Going straight, a kicked Sn would pass 1.60 Å from F 144. They're 2.09 Å apart at rest, and their covalent radii sum to 1.96. That atom is carried off too.", "Bader_charges_e": {"the_kicked_Sn": 2.62, "the_whole_group": 1.9, "mean_of_the_atoms_that_hold_it": {"F": -0.72, "O": -1.28, "Sn": 2.62}}, "the_slab's_gap_on_these_k_points_eV": 2.16}, "frozen_removal_energy": {"about": "The energy to take the kicked atoms far away with every atom frozen, theirs and the slab's, as single points on the r²SCAN structure. The slab and the free atoms are each neutral, and each the lowest that a few starting spins led to. The other methods start from r²SCAN's electronic states, and only rVV10 has long-range dispersion. Nothing relaxes, so it's more than a desorption energy.", "eV": {"r²SCAN": 13.57, "r²SCAN+rVV10": 14.01, "PBEsol": 13.24, "RPBE": 10.93, "HSE06": 13.43}, "the_methods": "agree that it costs energy", "spread_eV": 3.08, "spread_%_of_r²SCAN's": 22.7, "moments_in_r²SCAN_μB": {"free SnF": 1, "the slab that is left": 3.0}}, "trials_in_r²SCAN": [{"kick_eV": 19.3, "outcome": "the Sn turned back", "after_fs": 558, "steps_calculated": 206, "highest_rise_of_the_group's_centre_Å": 4.87, "gained_by_changes_of_spin_state_eV": 0.02, "drift_of_the_total_energy_%_of_the_kick": 0.8}, {"kick_eV": 21.67, "outcome": "SnF₂ leaves", "after_fs": 176, "steps_calculated": 79, "highest_rise_of_the_group's_centre_Å": 5.27, "kinetic_energy_along_the_normal_eV": 2.42, "binding_that_remains_eV": 0.24, "spare_eV": 2.23, "gained_by_changes_of_spin_state_eV": 0.01, "drift_of_the_total_energy_%_of_the_kick": -0.3}, {"kick_eV": 22.86, "outcome": "SnF leaves", "after_fs": 188, "steps_calculated": 83, "highest_rise_of_the_group's_centre_Å": 6.54, "kinetic_energy_along_the_normal_eV": 4.71, "binding_that_remains_eV": 2.96, "spare_eV": 1.58, "gained_by_changes_of_spin_state_eV": 0.05, "drift_of_the_total_energy_%_of_the_kick": 0.9}, {"kick_eV": 24.12, "outcome": "SnF leaves", "after_fs": 192, "steps_calculated": 87, "highest_rise_of_the_group's_centre_Å": 7.02, "kinetic_energy_along_the_normal_eV": 5.4, "binding_that_remains_eV": 2.57, "spare_eV": 2.77, "gained_by_changes_of_spin_state_eV": 0.04, "drift_of_the_total_energy_%_of_the_kick": 0.3}], "the_slowest_flight_that_left": {"about": "In r²SCAN, after the kick of 21.67 eV. The rise, the kinetic energy and the pull are along the normal, for the centre of mass of the kicked atoms with any ligands that hung on them, less any that have broken away. Their moment is that within the PAW spheres, which hold only part of it.", "columns": ["fs", "rise_Å", "kinetic_energy_eV", "the_cell's_potential_energy_eV", "pull_back_eV_per_Å", "moment_μB"], "rows": [[9.57, 0.52, 19.51, 1.98, 7.09, 0.0], [20.15, 1.04, 15.82, 4.02, 6.1, 0.0], [31.71, 1.56, 13.01, 6.4, 5.04, 0.0], [44.09, 2.06, 10.57, 8.73, 4.82, 0.0], [57.67, 2.56, 8.36, 10.84, 4.17, 0.01], [71.87, 3.01, 6.44, 12.64, 3.84, 0.46], [92.31, 3.57, 4.46, 15.26, 1.99, 0.11], [110.45, 4.0, 3.7, 15.59, 1.66, 0.01], [135.16, 4.53, 2.92, 15.95, 1.56, 0.03], [160.27, 5.01, 2.16, 13.3, 1.69, 0.0]], "hardest_pull_eV_per_Å": 7.47, "at_a_rise_of_Å": 0.69, "as_SnF₂_comes_clear": {"angle_from_the_normal_deg": 16, "kinetic_energy_of_its_sideways_motion_eV": 0.19, "kinetic_energy_of_its_rotation_and_vibration_eV": 1.83, "kinetic_energy_of_the_slab_eV": 3.55, "largest_move_of_an_atom_of_the_slab_Å": 0.64}}, "tests_of_the_method": {"The frozen removal energy in r²SCAN on a shifted 2×2 mesh": {"eV": 13.58, "difference_eV": 0.0, "difference_%": 0.0}}, "structure": {"about": "In Å, with atoms counted from 0.", "cell": [[11.709, 0.0, 0.0], [4.018, 10.997, 0.0], [0.0, 0.0, 28.0]], "symbols": ["F", "F", "F", "F", "F", "F", "F", "F", "F", "F", "F", "F", "Sn", "Sn", "Sn", "Sn", "Sn", "Sn", "Sn", "Sn", "Sn", "Sn", "Sn", "Sn", "O", "O", "O", "O", "O", "O", "O", "O", "O", "O", "O", "O", "O", "O", "O", "O", "O", "O", "O", "O", "O", "O", "O", "O", "Sn", "Sn", "Sn", "Sn", "Sn", "Sn", "O", "O", "O", "O", "O", "O", "O", "O", "O", "O", "O", "O", "Sn", "Sn", "Sn", "Sn", "Sn", "Sn", "O", "O", "O", "O", "O", "O", "O", "O", "O", "O", "O", "O", "Sn", "Sn", "Sn", "Sn", "Sn", "Sn", "O", "O", "O", "O", "O", "O", "O", "O", "O", "O", "O", "O", "Sn", "Sn", "Sn", "Sn", "Sn", "Sn", "O", "O", "O", "O", "O", "O", "O", "O", "O", "O", "O", "O", "O", "O", "O", "O", "O", "O", "O", "O", "O", "O", "O", "O", "Sn", "Sn", "Sn", "Sn", "Sn", "Sn", "Sn", "Sn", "Sn", "Sn", "Sn", "Sn", "F", "F", "F", "F", "F", "F", "F", "F", "F", "F", "F", "F"], "positions": [[7.865, 5.499, 2.001], [5.241, 3.667, 2.001], [2.622, 1.834, 2.001], [13.108, 9.16, 2.001], [4.019, 10.996, 2.0], [10.487, 7.33, 2.001], [7.162, 0.92, 2.77], [9.783, 2.751, 2.77], [3.317, 6.419, 2.77], [12.404, 4.586, 2.769], [5.939, 8.251, 2.77], [8.559, 10.084, 2.769], [7.86, 5.502, 3.898], [11.705, 0.003, 3.896], [2.618, 1.837, 3.897], [13.102, 9.168, 3.897], [5.239, 3.67, 3.898], [10.481, 7.336, 3.897], [8.472, 1.837, 4.1], [4.627, 7.336, 4.1], [13.714, 5.503, 4.1], [7.248, 9.169, 4.099], [11.093, 3.67, 4.098], [5.851, 0.004, 4.1], [7.318, 3.487, 4.01], [9.939, 5.321, 4.011], [6.094, 10.82, 4.011], [3.473, 8.987, 4.01], [4.697, 1.655, 4.011], [12.56, 7.154, 4.012], [12.247, 2.019, 4.004], [9.626, 0.186, 4.003], [3.16, 3.853, 4.006], [11.023, 9.352, 4.005], [5.781, 5.686, 4.006], [8.402, 7.519, 4.005], [9.782, 2.755, 5.352], [5.937, 8.254, 5.352], [7.161, 0.921, 5.353], [12.402, 4.587, 5.352], [3.316, 6.42, 5.352], [8.558, 10.087, 5.352], [5.239, 3.671, 5.984], [7.86, 5.503, 5.984], [11.704, 0.006, 5.982], [2.617, 1.838, 5.983], [13.102, 9.17, 5.983], [10.481, 7.336, 5.983], [3.317, 6.42, 7.415], [9.783, 2.753, 7.415], [12.404, 4.586, 7.414], [5.938, 8.252, 7.415], [8.559, 10.085, 7.415], [7.162, 0.921, 7.416], [5.106, 1.07, 7.364], [12.969, 6.569, 7.362], [10.348, 4.736, 7.364], [3.882, 8.402, 7.363], [6.503, 10.235, 7.362], [7.727, 2.903, 7.363], [10.614, 9.936, 7.362], [2.751, 4.437, 7.364], [5.373, 6.27, 7.362], [9.217, 0.772, 7.363], [11.839, 2.604, 7.364], [7.994, 8.103, 7.363], [6.55, 4.586, 7.278], [1.308, 0.92, 7.277], [14.413, 10.085, 7.277], [9.171, 6.419, 7.278], [3.929, 2.753, 7.277], [11.792, 8.252, 7.277], [7.86, 5.504, 8.595], [13.102, 9.169, 8.594], [11.706, 0.004, 8.594], [2.618, 1.837, 8.595], [5.239, 3.67, 8.595], [10.482, 7.336, 8.595], [8.558, 10.086, 9.463], [9.782, 2.755, 9.463], [3.316, 6.421, 9.463], [12.403, 4.588, 9.463], [5.937, 8.253, 9.463], [7.161, 0.922, 9.463], [5.85, 0.005, 10.786], [13.714, 5.504, 10.786], [11.093, 3.671, 10.785], [4.626, 7.337, 10.786], [7.247, 9.17, 10.786], [8.472, 1.838, 10.786], [9.648, 0.155, 10.693], [12.27, 1.988, 10.693], [8.424, 7.487, 10.693], [5.803, 5.654, 10.693], [3.182, 3.821, 10.693], [11.046, 9.32, 10.693], [3.449, 9.02, 10.694], [9.915, 5.354, 10.694], [7.294, 3.522, 10.694], [6.07, 10.853, 10.694], [4.673, 1.689, 10.694], [12.537, 7.187, 10.694], [5.238, 3.671, 10.644], [10.48, 7.337, 10.644], [13.102, 9.17, 10.644], [11.704, 0.005, 10.644], [2.617, 1.838, 10.644], [7.859, 5.504, 10.644], [7.16, 0.923, 12.09], [8.557, 10.088, 12.09], [9.782, 2.756, 12.089], [3.315, 6.422, 12.09], [5.936, 8.255, 12.09], [12.402, 4.589, 12.089], [10.48, 7.339, 12.717], [5.238, 3.673, 12.717], [13.101, 9.172, 12.716], [2.617, 1.84, 12.716], [11.704, 0.008, 12.716], [7.859, 5.506, 12.717], [9.24, 0.741, 14.075], [11.862, 2.574, 14.075], [10.637, 9.905, 14.075], [2.774, 4.407, 14.076], [5.395, 6.24, 14.076], [8.016, 8.072, 14.076], [5.082, 1.106, 14.078], [12.945, 6.604, 14.077], [6.479, 10.27, 14.077], [3.858, 8.437, 14.077], [7.703, 2.939, 14.078], [10.324, 4.771, 14.078], [11.792, 8.254, 13.977], [3.928, 2.756, 13.978], [14.413, 10.087, 13.977], [6.549, 4.589, 13.978], [1.307, 0.923, 13.977], [9.17, 6.421, 13.978], [7.161, 0.923, 14.184], [8.559, 10.087, 14.184], [12.404, 4.588, 14.184], [3.316, 6.422, 14.184], [5.937, 8.255, 14.184], [9.783, 2.755, 14.184], [13.1, 9.175, 15.317], [5.237, 3.677, 15.318], [11.703, 0.011, 15.317], [2.615, 1.844, 15.318], [7.858, 5.509, 15.318], [10.479, 7.343, 15.318], [7.161, 0.927, 16.092], [8.557, 10.093, 16.092], [3.315, 6.428, 16.092], [5.936, 8.26, 16.093], [12.403, 4.594, 16.092], [9.783, 2.759, 16.092]], "held_atoms": [0, 1, 2, 3, 4, 5, 6, 7, 8, 9, 10, 11, 12, 13, 14, 15, 16, 17, 18, 19, 20, 21, 22, 23, 24, 25, 26, 27, 28, 29, 30, 31, 32, 33, 34, 35, 36, 37, 38, 39, 40, 41, 42, 43, 44, 45, 46, 47, 48, 49, 50, 51, 52, 53, 54, 55, 56, 57, 58, 59, 60, 61, 62, 63, 64, 65, 66, 67, 68, 69, 70, 71, 72, 73, 74, 75, 76, 77], "kicked_atoms": [132, 149], "direction_of_the_kick": [0, 0, 1], "moves_of_over_0.2_Å_by_the_end_of_the_trial_at_21.67_eV": {"O 109": [0.04, -0.05, 0.2], "O 113": [-0.03, 0.05, 0.2], "O 120": [-0.03, 0.04, 0.28], "O 122": [0.53, 0.17, 0.32], "O 125": [0.1, -0.03, 0.21], "O 127": [0.34, 0.47, 0.25], "O 129": [0.04, -0.04, 0.25], "O 131": [0.01, 0.11, 0.2], "Sn 132": [0.19, 0.18, 5.19], "Sn 137": [0.01, 0.01, -0.28], "Sn 138": [-0.05, 0.07, 0.22], "Sn 139": [-0.16, -0.01, 0.25], "Sn 140": [-0.06, -0.15, 0.23], "Sn 141": [0.04, -0.07, 0.21], "F 144": [0.03, 0.0, 2.44], "F 149": [1.71, 1.17, 5.77], "F 150": [-0.1, -0.01, 0.22], "F 151": [-0.31, 0.18, 0.18], "F 152": [-0.04, -0.09, 0.22], "F 154": [0.05, -0.33, 0.16]}}, "run_times": ["r²SCAN relaxation in VASP (156 atoms): 1,683 s on 32 vCPUs (AMD EPYC).", "single point in VASP (r²SCAN), 7 runs (153 to 156 atoms): 203 to 5,351 s each on 32 vCPUs (AMD EPYC, Intel Xeon).", "single points of a free atom or molecule in VASP, in several spin states (r²SCAN), 4 runs (2 to 3 atoms): 60 to 96 s each on 16 vCPUs (AMD EPYC).", "a leg of a r²SCAN trajectory in VASP, 39 runs (156 atoms): 1,345 to 7,544 s each on 32 vCPUs (AMD EPYC, Intel Xeon).", "single points in VASP (r²SCAN, r²SCAN+rVV10, PBEsol, RPBE), 2 runs (154 to 156 atoms): 672 to 1,570 s each on 32 vCPUs (Intel Xeon).", "single points of a free atom or molecule in VASP, in several spin states (r²SCAN, r²SCAN+rVV10, PBEsol, RPBE) (2 atoms): 114 s on 16 vCPUs (Intel Xeon).", "r²SCAN single point in VASP, with Bader's charges by critic2 (156 atoms): 205 s on 32 vCPUs (Intel Xeon).", "single points in VASP (r²SCAN, HSE06), 2 runs (154 to 156 atoms): 2,732 to 7,142 s each on 32 vCPUs (AMD EPYC).", "single points of a free atom or molecule in VASP, in several spin states (r²SCAN, HSE06) (2 atoms): 93 s on 16 vCPUs (AMD EPYC)."]}